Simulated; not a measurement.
{"material": "amorphous SiO₂/largely crystalline HfO₂ with an oxide layer of 75% Ag and 25% B", "family": "dipole layers between amorphous silica and largely crystalline hafnia", "design": {"dopant": "B", "codopant": "Ag", "share": 75}, "added_cations_1e14_per_cm2": {"Ag": 5.44, "B": 1.81}, "method": "Learned potentials made this structure. NEP89 quenched the two films, and PET-MAD relaxed them, and then, with every mass set to 25 u, melted the middle of the stack at 5000 K, held it at 3200 K for 4.5 ps, cooled it to 1400 K in 9 ps and then to 100 K, and relaxed it. r²SCAN at 500 eV (PAW, Γ point, dipole correction) then relaxed it for up to 12 steps, towards 0.12 eV/Å. Atoms tagged 0 stayed where the potentials put them, and those tagged 2 moved as one body. The undoped stacks' and crystalline oxides' values were calculated beforehand in the DFT code, with the same PAW files. A threshold shift is the vacuum step of a blank, which is the same stack with a layer of HfO₂, less this stack's.", "check_against_measurements": "This method missed its check: for six elements, differences between mean shifts were 0.32 V off, where 0.25 was allowed and predicting no change gives 0.44. That supports a large change's direction, and not its size. The other quantities are unchecked. No measured shift was compared for Ag. No measured shift was compared for B.", "limits": "There is no silicon channel, gate metal or fixed charge, and the layer was put at the interface by hand. The potentials have no explicit long-range electrostatics. PET-MAD's energies favour large dipoles more than r²SCAN's do, so it probably exaggerates differences between layers. The slab's free faces can set its gap. The melt's height is fixed by an assumed volume for each oxide, which the added thickness mostly repeats.", "note": "This is one small glass. Its step scatters from glass to glass by 0.6 to 1.2 V, depending on the layer, so only the mean of many is a prediction. A state's shares are as the DFT code divides it among the atoms, and another division would give other shares.", "zero_of_the_shifts": "The blank only adds HfO₂ to HfO₂, which should shift nothing, yet its vacuum step lies 0.26 ± 0.05 V from that of the stack with no layer, for an unknown cause. So the zero of these shifts is unsure by about that much, and those from the blank were mostly more negative than the measured ones.", "threshold_shift_of_all_cells_V": {"mean": -0.777, "standard_error": 0.094, "cells": 124, "mean_from_the_stack_with_no_layer": -0.51}, "r2SCAN": {"vacuum_step_hafnia_less_silica_eV": -0.582, "slab_gap_eV": 2.358, "highest_filled_state_shares": {"O": 0.41, "Si": 0.0, "Hf": 0.04, "B": 0.0, "Ag": 0.55}, "lowest_empty_state_shares": {"O": 0.44, "Si": 0.01, "Hf": 0.06, "B": 0.01, "Ag": 0.47}, "threshold_shift_V": -1.314, "largest_force_left_eV_per_angstrom": 0.068, "dopants": {"Ag": {"effective_coordination_number": 3.1, "oxygen_bond_angstrom": 2.283, "share_of_its_oxygens_on_Si": 0.2, "share_of_its_oxygens_on_Hf": 0.8}, "B": {"effective_coordination_number": 2.93, "oxygen_bond_angstrom": 1.371, "share_of_its_oxygens_on_Si": 0.0, "share_of_its_oxygens_on_Hf": 0.8}}, "Si_O_Si_bridges": 47, "oxygens_on_one_Si": 2, "O_O_bonds": 0}, "structure_from_the_learned_potentials": {"cell_angstrom": [10.5, 10.5, 29.0], "elements": "O O O O Si Si O Si Si Si Si O O Si O O O O Si O O O Si O O O Si Si O Si Si Si Si O O O O Si O O O Si O Si O O O O Si O O O O O O Si Si O Si O O O O O Si O O O O Si O O Hf O O O O O O O O O O O O O O Hf O Hf O Hf O O Hf O O O O O Hf Hf O Hf O O O O O Hf O Hf Hf Hf O Hf O Hf O Hf O O O O O O Hf Hf Hf O Hf O O O Hf Hf Hf O O O O Hf Hf O B Ag O O O Ag O Ag Ag O B O Ag Ag", "tags": "11100110101111110100100100100100010101110111101110000011010011101010010111211112112221122211221212112121222222211222121212121112221211212112111211111111111111", "positions_angstrom": [[1.465, 3.289, 10.771], [9.397, 8.561, 14.315], [1.498, 4.225, 13.206], [1.158, 9.436, 7.461], [10.282, 9.322, 8.267], [6.904, 5.794, 12.531], [3.652, 0.094, 12.865], [3.871, 9.848, 6.775], [0.94, 3.019, 12.286], [7.702, 5.45, 6.727], [3.845, 0.204, 9.658], [4.174, 6.622, 11.014], [1.227, 5.864, 11.16], [9.387, 7.419, 13.219], [4.726, 8.284, 12.902], [9.832, 3.017, 12.31], [6.388, 6.367, 6.528], [1.098, 9.685, 12.203], [8.786, 3.986, 9.12], [4.925, 8.612, 6.605], [10.217, 4.641, 9.396], [4.45, 1.598, 9.097], [5.206, 7.167, 7.288], [9.026, 10.42, 12.065], [5.641, 7.363, 8.853], [8.546, 9.056, 5.687], [4.199, 6.812, 12.618], [4.771, 2.083, 7.584], [7.656, 3.997, 5.992], [1.182, 4.706, 10.024], [1.164, 9.407, 5.849], [3.706, 4.853, 8.184], [9.131, 0.048, 6.09], [4.906, 4.876, 9.293], [3.899, 6.18, 7.248], [8.052, 3.497, 10.444], [9.299, 10.493, 7.72], [8.262, 3.183, 12.006], [6.416, 10.115, 12.808], [5.39, 5.793, 13.236], [9.624, 7.906, 7.807], [10.164, 9.442, 11.44], [2.716, 6.582, 13.209], [7.796, 0.444, 13.015], [4.86, 9.905, 10.668], [0.422, 7.996, 5.441], [2.534, 0.56, 10.539], [6.698, 6.064, 10.951], [5.398, 6.248, 10.003], [3.931, 3.467, 7.352], [6.352, 2.299, 7.451], [4.395, 0.877, 6.54], [0.125, 0.099, 5.384], [2.744, 9.601, 5.59], [8.071, 0.592, 14.592], [2.229, 0.344, 12.114], [9.46, 7.758, 6.171], [9.71, 7.925, 11.713], [7.792, 2.586, 6.798], [8.871, 6.288, 5.951], [7.577, 4.379, 12.853], [7.429, 1.893, 12.398], [0.04, 6.303, 13.524], [8.246, 1.367, 5.808], [4.944, 9.762, 12.293], [8.867, 2.793, 8.009], [1.565, 1.642, 12.818], [2.251, 5.004, 8.882], [7.91, 5.144, 8.332], [1.367, 5.782, 12.77], [3.472, 9.816, 8.363], [10.411, 9.556, 9.853], [1.982, 2.327, 18.223], [4.187, 6.845, 15.761], [1.489, 9.519, 23.614], [7.848, 6.896, 13.179], [8.145, 4.287, 17.851], [3.518, 4.74, 15.108], [8.406, 7.53, 17.846], [6.731, 6.02, 23.616], [2.339, 9.605, 16.131], [7.009, 5.897, 15.846], [1.803, 7.768, 21.797], [9.546, 9.524, 23.564], [9.543, 6.028, 23.571], [8.52, 1.005, 17.602], [8.372, 2.458, 20.044], [5.584, 0.771, 23.185], [4.334, 4.278, 21.604], [8.176, 6.024, 22.094], [5.761, 9.643, 19.535], [4.733, 7.919, 19.596], [4.333, 0.771, 21.598], [7.059, 4.273, 21.801], [7.068, 5.966, 17.916], [7.058, 0.772, 21.8], [3.154, 6.172, 19.959], [4.289, 6.031, 23.562], [8.315, 6.026, 19.962], [2.754, 4.276, 18.259], [5.588, 4.272, 23.188], [4.506, 4.284, 19.38], [7.058, 7.773, 21.803], [5.523, 4.692, 15.508], [1.807, 0.771, 21.796], [9.586, 0.772, 21.61], [9.545, 2.522, 23.565], [6.732, 9.523, 23.616], [1.804, 4.275, 21.791], [2.921, 9.52, 22.08], [4.29, 9.523, 23.553], [9.519, 0.928, 19.354], [2.188, 9.588, 18.039], [0.341, 0.77, 23.191], [9.585, 4.275, 21.611], [5.583, 7.772, 23.189], [0.184, 5.698, 19.139], [0.342, 4.271, 23.192], [3.459, 7.723, 17.873], [0.339, 7.769, 23.195], [3.205, 9.403, 19.939], [1.488, 6.017, 23.615], [8.878, 9.531, 19.876], [1.488, 2.524, 23.608], [5.692, 7.79, 17.411], [3.168, 2.46, 19.996], [8.03, 2.062, 15.972], [2.924, 6.022, 22.083], [8.174, 9.522, 22.092], [4.291, 2.523, 23.552], [9.291, 4.192, 19.447], [6.732, 2.522, 23.612], [5.617, 2.62, 19.261], [2.026, 2.352, 16.292], [8.176, 2.522, 22.091], [9.584, 7.632, 19.412], [2.923, 2.524, 22.078], [5.696, 6.089, 19.533], [9.552, 2.942, 15.357], [9.586, 7.769, 21.61], [0.893, 8.05, 18.564], [1.91, 6.162, 18.367], [4.717, 0.91, 19.582], [4.333, 7.771, 21.6], [3.114, 5.88, 15.678], [7.232, 9.729, 17.854], [1.922, 6.111, 16.285], [6.203, 2.83, 15.443], [5.29, 4.765, 17.463], [4.101, 2.047, 15.762], [0.858, 0.463, 18.61], [0.674, 8.932, 15.263], [7.626, 8.167, 15.626], [0.155, 2.815, 18.918], [4.469, 7.496, 16.926], [3.498, 0.767, 18.018], [0.63, 4.313, 15.805], [0.513, 1.094, 15.271]]}, "structure_after_r2SCAN": {"cell_angstrom": [10.5, 10.5, 29.0], "elements": "O O O O Si Si O Si Si Si Si O O Si O O O O Si O O O Si O O O Si Si O Si Si Si Si O O O O Si O O O Si O Si O O O O Si O O O O O O Si Si O Si O O O O O Si O O O O Si O O Hf O O O O O O O O O O O O O O Hf O Hf O Hf O O Hf O O O O O Hf Hf O Hf O O O O O Hf O Hf Hf Hf O Hf O Hf O Hf O O O O O O Hf Hf Hf O Hf O O O Hf Hf Hf O O O O Hf Hf O B Ag O O O Ag O Ag Ag O B O Ag Ag", "tags": "11100110101111110100100100100100010101110111101110000011010011101010010111211112112221122211221212112121222222211222121212121112221211212112111211111111111111", "positions_angstrom": [[1.442, 3.267, 10.772], [9.397, 8.491, 14.406], [1.546, 4.18, 13.222], [1.158, 9.436, 7.461], [10.282, 9.322, 8.267], [6.9, 5.783, 12.541], [3.656, 0.12, 12.859], [3.871, 9.848, 6.775], [0.931, 3.008, 12.297], [7.702, 5.45, 6.727], [3.85, 0.203, 9.662], [4.181, 6.625, 11.022], [1.242, 5.829, 11.192], [9.412, 7.375, 13.288], [4.683, 8.301, 12.906], [9.822, 3.05, 12.339], [6.388, 6.367, 6.528], [1.13, 9.641, 12.186], [8.786, 3.986, 9.12], [4.925, 8.612, 6.605], [10.219, 4.643, 9.392], [4.45, 1.598, 9.097], [5.206, 7.167, 7.288], [9.044, 10.375, 12.077], [5.641, 7.363, 8.853], [8.546, 9.056, 5.687], [4.21, 6.807, 12.632], [4.771, 2.083, 7.584], [7.656, 3.997, 5.992], [1.184, 4.694, 10.035], [1.164, 9.407, 5.849], [3.706, 4.853, 8.184], [9.131, 0.048, 6.09], [4.909, 4.884, 9.288], [3.899, 6.18, 7.248], [8.06, 3.481, 10.439], [9.299, 10.493, 7.72], [8.253, 3.165, 12.006], [6.423, 10.094, 12.822], [5.407, 5.829, 13.247], [9.624, 7.906, 7.807], [10.181, 9.393, 11.459], [2.743, 6.539, 13.238], [7.816, 0.411, 13.019], [4.869, 9.914, 10.673], [0.422, 7.996, 5.441], [2.534, 0.553, 10.534], [6.707, 6.065, 10.954], [5.403, 6.252, 10.014], [3.931, 3.467, 7.352], [6.352, 2.299, 7.451], [4.395, 0.877, 6.54], [0.125, 0.099, 5.384], [2.744, 9.601, 5.59], [8.109, 0.57, 14.589], [2.227, 0.329, 12.11], [9.46, 7.758, 6.171], [9.737, 7.887, 11.778], [7.792, 2.586, 6.798], [8.871, 6.288, 5.951], [7.526, 4.34, 12.838], [7.452, 1.848, 12.371], [0.071, 6.258, 13.567], [8.246, 1.367, 5.808], [4.944, 9.769, 12.302], [8.867, 2.793, 8.009], [1.516, 1.605, 12.803], [2.251, 5.004, 8.882], [7.91, 5.144, 8.332], [1.396, 5.742, 12.809], [3.472, 9.816, 8.363], [10.395, 9.515, 9.86], [2.129, 2.428, 18.477], [4.307, 6.875, 15.986], [1.679, 9.616, 23.848], [7.884, 6.836, 13.208], [8.331, 4.434, 18.075], [3.67, 4.782, 15.284], [8.575, 7.623, 18.049], [6.922, 6.118, 23.851], [2.197, 9.765, 16.363], [7.121, 5.957, 16.034], [1.994, 7.866, 22.031], [9.737, 9.621, 23.798], [9.734, 6.125, 23.805], [8.705, 1.045, 17.761], [8.54, 2.554, 20.27], [5.774, 0.868, 23.419], [4.524, 4.376, 21.838], [8.366, 6.122, 22.329], [5.925, 9.716, 19.739], [4.876, 8.003, 19.821], [4.524, 0.868, 21.833], [7.25, 4.37, 22.035], [7.241, 6.071, 18.114], [7.249, 0.87, 22.035], [3.314, 6.301, 20.183], [4.48, 6.128, 23.796], [8.477, 6.135, 20.198], [2.913, 4.374, 18.535], [5.778, 4.37, 23.422], [4.676, 4.357, 19.618], [7.248, 7.87, 22.037], [5.664, 4.707, 15.77], [1.997, 0.868, 22.031], [9.776, 0.87, 21.845], [9.736, 2.62, 23.8], [6.923, 9.62, 23.851], [1.995, 4.372, 22.025], [3.112, 9.618, 22.315], [4.481, 9.621, 23.788], [9.656, 1.026, 19.56], [2.3, 9.686, 18.277], [0.532, 0.868, 23.426], [9.775, 4.372, 21.846], [5.774, 7.869, 23.423], [0.348, 5.795, 19.388], [0.532, 4.369, 23.426], [3.59, 7.838, 18.064], [0.529, 7.867, 23.429], [3.372, 9.508, 20.171], [1.678, 6.115, 23.849], [9.011, 9.631, 20.094], [1.679, 2.622, 23.842], [5.825, 7.875, 17.582], [3.334, 2.534, 20.226], [8.203, 1.96, 16.042], [3.115, 6.12, 22.318], [8.364, 9.62, 22.327], [4.481, 2.621, 23.787], [9.45, 4.297, 19.675], [6.923, 2.62, 23.846], [5.766, 2.685, 19.5], [2.209, 2.479, 16.564], [8.366, 2.62, 22.325], [9.728, 7.731, 19.638], [3.113, 2.621, 22.313], [5.853, 6.186, 19.725], [9.698, 2.904, 15.46], [9.777, 7.867, 21.845], [1.042, 8.145, 18.818], [2.059, 6.25, 18.599], [4.863, 0.968, 19.805], [4.524, 7.868, 21.835], [3.245, 5.897, 15.887], [7.372, 9.795, 17.994], [2.053, 6.114, 16.508], [6.406, 2.861, 15.694], [5.446, 4.802, 17.697], [4.287, 2.06, 16.072], [1.029, 0.563, 18.935], [0.598, 8.989, 15.432], [7.599, 8.224, 15.713], [0.279, 2.918, 19.079], [4.594, 7.571, 17.125], [3.654, 0.826, 18.223], [0.664, 4.397, 15.992], [0.813, 1.167, 15.424]]}, "run_times": ["melt and quench of 2 cells with the learned potential PET-MAD, 64 runs (158 atoms): 3,214 to 6,331 s each on 4 vCPUs (AMD EPYC, Intel Xeon).", "r²SCAN relaxation, 126 runs (158 atoms): 135 to 856 s each on 16 vCPUs (AMD EPYC, Intel Xeon).", "HSE06 single point, 4 runs (158 atoms): 378 to 540 s each on 16 vCPUs (AMD EPYC)."]}